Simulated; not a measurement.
{"formula": "MgCu2Zn2", "space_group": "R-3m", "property": "plasma frequency and Fermi velocity", "method": {"name": "r²SCAN", "program": "The DFT code and BoltzTraP2 26.3.1", "known_error": "In our tests on 28 metals, its plasma frequencies missed the measured ones by 13% in the median and were mostly too high, most of all in the magnets Fe and FeSn, at 1.7 and 2.6 times the measured."}, "notes": ["BoltzTraP2 interpolated the bands from 299 irreducible k-points. The sums over the Fermi surface are at 300 K, without spin–orbit coupling. The plasma frequency is Drude's, unscreened. All electrons are taken to have one mean free path λ, which isn't calculated. Correlations that make electrons heavier are left out."], "structure": {"cell": {"a": 4.26, "c": 13.034}, "sites": [["Mg", "3a", 0, 0, 0], ["Cu", "6c", 0, 0, 0.4071], ["Zn", "6c", 0, 0, 0.2111]], "relaxed_in": "r²SCAN", "starting_structure": "a calculated one from the Alexandria database"}, "values": {"plasma_frequency_eV": 8.47, "rms_fermi_velocity_1e5_m_per_s": 13.3, "resistivity_times_mean_free_path_1e-16_ohm_m2": 9.23, "lowest_plasma_frequency_eV": 7.33, "highest_plasma_frequency_eV": 8.99, "resistivity_times_mean_free_path_along_best_axis_1e-16_ohm_m2": 8.28, "resistivity_times_mean_free_path_along_worst_axis_1e-16_ohm_m2": 12.0}, "ground_state": {"method": "r²SCAN", "program": "dft", "energy_above_hull_meV_per_atom": 70, "magnetic_order": "none"}, "notes_on_the_results": {"notes": ["The plasma frequency is 8.99 eV in the ab plane and 7.33 along c, with a root mean square of 8.47. On their own k-mesh, these sums have 0.21 states per eV and atom at the Fermi level.", "The resistivity times λ is 8.28 × 10⁻¹⁶ Ω m² in the ab plane and 12.0 along c, with a harmonic mean of 9.23."]}, "run_times": {"this_property": ["r²SCAN single point with band energies, 3 runs (5 atoms, 675 k-points): from 8 s (bands at 146 k-points) to 18 s (bands at 320 k-points) on 4 vCPUs (AMD EPYC), summing to 43 s.", "BoltzTraP2, band interpolation and Boltzmann transport, 2 runs (5 atoms, 3 bands): 6 s (146 irreducible k-points) and 6 s (299 irreducible k-points) on 4 vCPUs (AMD EPYC).", "Together these used 3.7 vCPU-minutes."]}}